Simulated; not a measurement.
{"formula": "NiRuP4", "space_group": "P2/m", "property": "Mössbauer parameters", "of": {"nucleus": "99Ru"}, "method": {"name": "r²SCAN", "program": "dft", "known_error": "In our tests its isomer shifts missed 11 measured ones by 0.06 mm/s on average, of a range of 1.9."}, "notes": ["The parameters are for atoms at rest. Velocities are for the γ ray of 89.4 keV. The coupling is eQVzz, for the excited level's tabulated quadrupole moment Q of +231 mb (Stone, IAEA, INDC(NDS)-0833, 2021).", "The hyperfine field rests on the calculated magnetic order, leaves out its orbital and dipolar parts, which can be as large, and isn't given as a value. In our tests on two oxides, with parallel spins, it was 0.9 and 2.9 times the measured one.", "The isomer shift is against Ru metal, from the density at the nucleus by a straight line that is fitted to the measured shifts of 11 sites. Four of those are complex ions, which we calculated in salts of our own choice. We haven't compared this nucleus's calculated couplings with measured ones.", "The gradients are those of the magnetic state, whose order, uneven filling of the orbitals or slight distortion can give a site a gradient or an asymmetry that the structure's symmetry forbids.", "The gradient at Ru depends on how its open d shell is filled, which spin–orbit coupling, left out here, can change. In our tests on four salts of Fe with nearly degenerate d orbitals, the splittings were mostly 1.6 to 3 times too large."], "caution": "The crystal's structure or ground state is in some doubt; see the notes after the results.", "structure": {"cell": {"a": 4.844, "b": 3.1, "c": 5.71, "beta": 90.04}, "sites": [["Ni", "1a", 0, 0, 0], ["Ru", "1h", 0.5, 0.5, 0.5], ["P", "2m", 0.1663, 0, 0.6303], ["P", "2n", 0.3187, 0.5, 0.1198]], "relaxed_in": "r²SCAN", "starting_structure": "a guess, made by putting other elements into a structure that a learned potential had relaxed, and scaling its cell"}, "values": {"sites": {"Ru": {"isomer_shift_mm_per_s": -0.22, "quadrupole_coupling_mm_per_s": 1.33, "Vzz_1e21_V_per_m2": 17.2, "asymmetry": 0.71, "Vzz_axis": "along b", "contact_hyperfine_field_T": null}}}, "ground_state": {"method": "r²SCAN", "program": "dft", "energy_above_hull_meV_per_atom": 65, "magnetic_order": "ferromagnetic"}, "notes_on_the_results": {"notes": ["At Ru the calculation gives a contact hyperfine field of −2.6 T, counted as positive along the crystal's net spin moment.", "By Löwdin's projections, Ru's d orbitals hold 7.39 electrons, and dxy + dx²−y² − (dxz + dyz)/2 − dz² is +0.19, with z along the axis of Vzz. These counts move charge from anions to cations, so they compare only between sites with like neighbours, and to about 0.03 electron. A positive imbalance makes Vzz more positive, but uneven p orbitals, which aren't counted, often outweigh it.", "The remaining notes are on the crystal's structure and ground state.", "DFT often gives a metal weak moments that the real one lacks, so this one's may not be real."]}, "run_times": {"this_property": ["r²SCAN single point with electric field gradients, 2 runs (6 atoms, spin-polarised): 47 s (2,160 k-points) and 89 s (4,560 k-points) on 16 vCPUs (AMD EPYC).", "r²SCAN single point (6 atoms, 924 k-points, spin-polarised): 29 s on 16 vCPUs (AMD EPYC).", "Together these used 44 vCPU-minutes."]}}